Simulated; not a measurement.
{"material": "amorphous SrO on 4H-SiC", "family": "amorphous insulators on GaN and silicon carbide", "design": {"channel": "4H-SiC", "host": "Sr", "guest": null, "share": 0.1, "nitrogen": 0}, "what": "one cell of amorphous SrO", "formula": "Sr50O50", "method": "Quenched from the melt with the learned potential PET-MAD, which also gave the vibrations, and relaxed with its cell in r²SCAN (our DFT code). The gap with vibrations is from one snapshot, so its difference from the gap at rest is noisy. A gap is at Γ. It passes over one filled level for every 20 anions, and up to as many empty ones that are spread over fewer than ten atoms. Our DFT code is version 0.2.0, and VASP is version 6.6.1, in our patched build r10. PET-MAD gives forces in two ways, as the gradient of its energy and by a quicker direct prediction, which needn't agree with it. This cell was quenched with the gradient, and the glasses in the method's own check against measurements with the direct forces. The optical permittivity is from r²SCAN in VASP.", "check_against_measurements": {"summary": "Barriers for holes were compared with 18 photoemission values from three groups, mostly of simple oxides on GaN. A change of insulator within one group's values was 0.63 eV off, against 1.03 eV for predicting no change, but among the metal oxides alone it was hardly better than predicting no change. Barriers for electrons failed the same check (1.6 eV off, no better than no change), and oxynitrides, the interface's own dipole and the other properties are unchecked.", "properties": {"barrier for holes": {"bar": "missed, with an error in a change of 0.63 eV, where 0.5 was allowed and predicting no change gives 1.03", "least_change_taken_as_resolved": "0.65 eV"}}, "failed": {"barrier for electrons": "an error in a change of 1.63 eV, against a bar of 0.50 and 1.60 for predicting no change"}}, "known_limit": "Against 12 measured cases on GaN and SiC, ten of this method's conduction edges were within about 0.8 eV, as often high as low. MgO's was about 3 eV too low, and that of an oxide of Al and Ti 1.5 eV too high. So a change in the barrier for electrons between insulators was no better than predicting none.", "caveats": ["By our own rule, a cell is partly crystallised if its cations' strongest Bragg peak is over half a perfect crystal's. Glassy ones have 0.15 to 0.4 of it, and some lie between.", "The hybrid's gaps of these glasses can miss those of real films by about 2 eV either way. Silica's is 9.9 eV against a measured 8.9 (Afanas'ev and Stesmans, 2000), and MgO's barriers on GaN are 2.3 eV for holes and 0.1 for electrons, against a measured 1.2 and 2.8 (Supardan and colleagues, 2019)."], "quench_ps": 13.8, "partly_crystallised": false, "density_g_cm3": 4.36, "optical_permittivity_zz": 3.399, "gap_ev": {"r2scan": 2.601, "hse06": 3.515, "dielectric_dependent_pbe0": 4.605, "dielectric_dependent_pbe0_with_vibrations": 4.618}, "cations": {"Sr": {"anions_around": 4.92, "median_bond_angstrom": 2.483}}, "largest_force_left_ev_angstrom": 0.049, "structure_from_learned_potential": {"lattice_angstrom": [[12.647, 0.0, 0.0], [0.0, 12.647, 0.0], [0.0, 0.0, 12.647]], "sites_fractional": [["Sr", 0.3624, 0.0479, 0.517], ["Sr", 0.9593, 0.5539, 0.9581], ["O", 0.65, 0.2903, 0.1582], ["O", 0.4534, 0.8785, 0.5763], ["Sr", 0.7423, 0.3974, 0.2783], ["Sr", 0.6289, 0.2496, 0.6709], ["O", 0.3207, 0.4524, 0.7949], ["Sr", 0.469, 0.3723, 0.8671], ["O", 0.8375, 0.4779, 0.8242], ["O", 0.5539, 0.4255, 0.6838], ["Sr", 0.9192, 0.9619, 0.6692], ["O", 0.6051, 0.9916, 0.0605], ["Sr", 0.1502, 0.3819, 0.7757], ["O", 0.0974, 0.7088, 0.9848], ["O", 0.2126, 0.7048, 0.541], ["Sr", 0.4803, 0.1046, 0.9581], ["Sr", 0.714, 0.107, 0.1665], ["Sr", 0.157, 0.2656, 0.3187], ["O", 0.364, 0.9809, 0.8661], ["Sr", 0.9496, 0.9946, 0.3359], ["O", 0.8743, 0.2127, 0.9699], ["O", 0.951, 0.1416, 0.4617], ["Sr", 0.679, 0.8405, 0.9632], ["Sr", 0.7312, 0.7988, 0.6915], ["O", 0.5952, 0.4928, 0.9659], ["O", 0.5009, 0.1758, 0.5482], ["Sr", 0.4756, 0.388, 0.1386], ["O", 0.8429, 0.74, 0.0389], ["O", 0.1109, 0.9757, 0.6625], ["Sr", 0.6299, 0.4799, 0.5175], ["Sr", 0.7672, 0.8342, 0.2017], ["O", 0.7521, 0.5881, 0.2841], ["Sr", 0.2166, 0.5762, 0.9087], ["O", 0.0874, 0.4121, 0.9626], ["O", 0.3015, 0.4578, 0.5377], ["O", 0.387, 0.659, 0.3208], ["Sr", 0.2415, 0.3292, 0.0639], ["O", 0.6292, 0.8049, 0.3344], ["O", 0.8096, 0.1643, 0.699], ["Sr", 0.3502, 0.7943, 0.4403], ["Sr", 0.7281, 0.5967, 0.0824], ["Sr", 0.2, 0.0555, 0.8117], ["Sr", 0.6646, 0.5512, 0.7826], ["O", 0.7206, 0.3171, 0.474], ["O", 0.1142, 0.9151, 0.2995], ["O", 0.9821, 0.368, 0.301], ["Sr", 0.2454, 0.8498, 0.9586], ["O", 0.1032, 0.6586, 0.2538], ["Sr", 0.7923, 0.7161, 0.4394], ["Sr", 0.7741, 0.1159, 0.5076], ["O", 0.8543, 0.4595, 0.0959], ["O", 0.8741, 0.9947, 0.1611], ["Sr", 0.9986, 0.078, 0.0484], ["Sr", 0.5666, 0.64, 0.2774], ["O", 0.7292, 0.6211, 0.6084], ["O", 0.3054, 0.3536, 0.2401], ["Sr", 0.9802, 0.3231, 0.1045], ["Sr", 0.5571, 0.235, 0.3766], ["Sr", 0.4754, 0.6464, 0.9655], ["O", 0.1137, 0.5746, 0.7286], ["O", 0.9387, 0.7709, 0.7114], ["Sr", 0.0999, 0.1578, 0.5825], ["Sr", 0.9541, 0.8224, 0.8995], ["O", 0.5947, 0.7368, 0.8252], ["O", 0.2191, 0.2158, 0.7231], ["Sr", 0.1402, 0.7692, 0.6995], ["O", 0.1256, 0.1829, 0.147], ["Sr", 0.36, 0.4784, 0.3655], ["Sr", 0.4462, 0.8493, 0.7585], ["O", 0.9592, 0.5961, 0.472], ["Sr", 0.2529, 0.0044, 0.23], ["O", 0.2441, 0.1883, 0.4694], ["O", 0.5852, 0.7287, 0.1016], ["Sr", 0.5932, 0.9405, 0.4506], ["Sr", 0.7219, 0.3437, 0.9879], ["O", 0.9075, 0.8022, 0.3168], ["O", 0.0863, 0.9572, 0.9412], ["Sr", 0.0738, 0.7575, 0.4101], ["O", 0.5472, 0.441, 0.3393], ["Sr", 0.1256, 0.5227, 0.5427], ["O", 0.3185, 0.7215, 0.8213], ["O", 0.7709, 0.9195, 0.5456], ["O", 0.3153, 0.8522, 0.1289], ["O", 0.3483, 0.5349, 0.0525], ["O", 0.401, 0.9677, 0.3488], ["Sr", 0.9155, 0.3318, 0.4747], ["Sr", 0.3485, 0.5828, 0.6711], ["Sr", 0.7562, 0.0974, 0.8686], ["Sr", 0.9071, 0.306, 0.7827], ["O", 0.405, 0.2654, 0.0107], ["Sr", 0.4939, 0.8832, 0.1903], ["Sr", 0.2707, 0.6653, 0.1747], ["O", 0.7969, 0.9199, 0.8319], ["O", 0.0159, 0.3601, 0.6316], ["Sr", 0.3491, 0.2946, 0.608], ["Sr", 0.0299, 0.8005, 0.1533], ["Sr", 0.9509, 0.5553, 0.2802], ["O", 0.6073, 0.2181, 0.8596], ["Sr", 0.9184, 0.5829, 0.6668], ["O", 0.6711, 0.0874, 0.3462]]}, "structure_after_r2scan": {"lattice_angstrom": [[12.517, -0.307, -0.273], [-0.307, 12.581, 0.052], [-0.273, 0.052, 12.543]], "sites_fractional": [["Sr", 0.358, 0.0401, 0.5308], ["Sr", 0.9537, 0.5534, 0.9615], ["O", 0.6334, 0.2734, 0.1507], ["O", 0.4467, 0.8696, 0.5735], ["Sr", 0.7156, 0.3849, 0.2876], ["Sr", 0.6389, 0.2406, 0.6656], ["O", 0.3475, 0.4994, 0.8129], ["Sr", 0.4484, 0.3455, 0.8414], ["O", 0.8301, 0.4747, 0.8233], ["O", 0.5496, 0.4038, 0.6707], ["Sr", 0.9216, 0.9751, 0.68], ["O", 0.6188, 0.984, 0.062], ["Sr", 0.1777, 0.394, 0.7691], ["O", 0.0994, 0.7134, 0.9969], ["O", 0.2135, 0.7118, 0.5453], ["Sr", 0.4885, 0.108, 0.9742], ["Sr", 0.731, 0.1078, 0.1661], ["Sr", 0.1509, 0.2554, 0.3222], ["O", 0.3729, 0.9891, 0.8703], ["Sr", 0.9646, 0.9922, 0.3472], ["O", 0.8626, 0.2079, 0.9854], ["O", 0.964, 0.1521, 0.4572], ["Sr", 0.6741, 0.8292, 0.9604], ["Sr", 0.7304, 0.7961, 0.6888], ["O", 0.5856, 0.4789, 0.9662], ["O", 0.511, 0.1604, 0.5394], ["Sr", 0.4712, 0.3799, 0.1309], ["O", 0.8414, 0.7369, 0.0419], ["O", 0.1231, 0.9934, 0.6686], ["Sr", 0.628, 0.4705, 0.5113], ["Sr", 0.7655, 0.8367, 0.2007], ["O", 0.7422, 0.5795, 0.2852], ["Sr", 0.2072, 0.5898, 0.9048], ["O", 0.0753, 0.4014, 0.9444], ["O", 0.3051, 0.4704, 0.5355], ["O", 0.3801, 0.6643, 0.319], ["Sr", 0.2332, 0.3314, 0.066], ["O", 0.6303, 0.8029, 0.3339], ["O", 0.8226, 0.1597, 0.7067], ["Sr", 0.3334, 0.8037, 0.4233], ["Sr", 0.7201, 0.5904, 0.0856], ["Sr", 0.2192, 0.0796, 0.8202], ["Sr", 0.6517, 0.54, 0.7786], ["O", 0.7365, 0.3233, 0.4789], ["O", 0.1323, 0.9128, 0.322], ["O", 0.9977, 0.3721, 0.3014], ["Sr", 0.2462, 0.8623, 0.9609], ["O", 0.0979, 0.6599, 0.261], ["Sr", 0.786, 0.7078, 0.4362], ["Sr", 0.7811, 0.1252, 0.4997], ["O", 0.8538, 0.461, 0.0966], ["O", 0.8884, 0.9894, 0.1685], ["Sr", 0.9955, 0.076, 0.0418], ["Sr", 0.5563, 0.6377, 0.2726], ["O", 0.7226, 0.6189, 0.6077], ["O", 0.3134, 0.3254, 0.2427], ["Sr", 0.9752, 0.323, 0.1096], ["Sr", 0.5148, 0.182, 0.3492], ["Sr", 0.4609, 0.6195, 0.9524], ["O", 0.1115, 0.5802, 0.7288], ["O", 0.9381, 0.7742, 0.7135], ["Sr", 0.1123, 0.1705, 0.5871], ["Sr", 0.9539, 0.8221, 0.9018], ["O", 0.5847, 0.7261, 0.8163], ["O", 0.2721, 0.2405, 0.7267], ["Sr", 0.1423, 0.784, 0.6997], ["O", 0.1168, 0.1813, 0.1479], ["Sr", 0.3494, 0.4772, 0.3522], ["Sr", 0.4479, 0.858, 0.7628], ["O", 0.9523, 0.5808, 0.476], ["Sr", 0.2557, 0.0197, 0.2328], ["O", 0.2536, 0.1839, 0.4689], ["O", 0.578, 0.7222, 0.0965], ["Sr", 0.5954, 0.9362, 0.455], ["Sr", 0.7132, 0.3387, 0.9838], ["O", 0.9068, 0.8008, 0.3223], ["O", 0.0897, 0.9666, 0.9313], ["Sr", 0.067, 0.752, 0.418], ["O", 0.5365, 0.4385, 0.3315], ["Sr", 0.1283, 0.5284, 0.5445], ["O", 0.3061, 0.7411, 0.8207], ["O", 0.774, 0.9278, 0.5507], ["O", 0.3115, 0.8676, 0.1384], ["O", 0.3302, 0.5305, 0.0694], ["O", 0.4172, 0.9974, 0.3458], ["Sr", 0.9278, 0.3467, 0.4769], ["Sr", 0.3562, 0.6128, 0.6629], ["Sr", 0.7515, 0.0915, 0.8693], ["Sr", 0.9216, 0.3117, 0.7973], ["O", 0.3838, 0.2577, 0.999], ["Sr", 0.4987, 0.8831, 0.1884], ["Sr", 0.2582, 0.6736, 0.169], ["O", 0.797, 0.9157, 0.8356], ["O", 0.0348, 0.3499, 0.6405], ["Sr", 0.374, 0.303, 0.5791], ["Sr", 0.0274, 0.8043, 0.1619], ["Sr", 0.9409, 0.5504, 0.2771], ["O", 0.6062, 0.2128, 0.8579], ["Sr", 0.914, 0.5854, 0.67], ["O", 0.6722, 0.0828, 0.3406]]}, "run_times": ["r²SCAN and HSE06 on the channel's crystal in our DFT code (8 atoms): 8 s on 16 vCPUs (Intel Xeon).", "melt and quench of the insulator on the channel with PET-MAD, 10 runs (274 atoms): 671 to 1,560 s each on 16 vCPUs (AMD EPYC, Intel Xeon).", "r²SCAN relaxation of the stack in our DFT code, 10 runs (370 atoms): 240 to 787 s each on 16 vCPUs (AMD EPYC, Intel Xeon).", "melt, quench and vibrations of the glass with PET-MAD, on its energy's gradient, 6 runs (100 atoms): 2,763 to 3,463 s each on 4 vCPUs (AMD EPYC).", "r²SCAN relaxation of the glass in our DFT code, 6 runs (100 atoms): 162 to 831 s each on 16 vCPUs (AMD EPYC, Intel Xeon).", "levels of the glass in our DFT code, once with HSE06 and twice with dielectric-dependent PBE0, 6 runs (100 atoms): 266 to 469 s each on 16 vCPUs (AMD EPYC, Intel Xeon)."]}